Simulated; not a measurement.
{"series": "Capture at the levels of C_Si–S_O in α-quartz SiO₂", "what_changes": "the charge", "about": "These values are gathered from the members' own records, and the series may have further members that aren't given here. A pair of members is compared in the methods that have both. The methods disagree on it if two put it in opposite orders, each by more than any stated margin, and it's otherwise too close to tell if one is within that margin. Signs are counted likewise. A percentage is null where the mean size is within the margin. Agreement between methods doesn't show that they're right.", "quantities": [{"quantity": "the level above the valence band, in eV", "methods_and_checks": ["DFT, in supercells of 120 to 224 sites, with the screened hybrid HSE06, r²SCAN with 1/ε∞ of exact exchange (DD-r²SCAN), the middle-range hybrid HISS and plain r²SCAN. Each has its own band edges and its own curves, along the line between the two charges' minima. A small v is a vacancy. HSE06's levels passed their lab check, missing 55 measured ones, mostly in Si, Ge and GaN, by 0.13 eV on average (10% of the gap), while HISS's and r²SCAN's failed it. HSE06's differences within a host missed by 0.14 eV, nearly their own mean size, its only three in oxides were about 0.4 eV too shallow, and no gate oxide or silicon nitride was checked."], "members": [{"member": "(+1/0)", "note": "Its own record has further notes.", "HSE06": 2.05, "DD-r²SCAN": 3.87, "HISS": 2.76, "r²SCAN": 1.26}, {"member": "(0/-1)", "note": "Its own record has further notes. In C_Si–S_O(-1), C has left its site.", "HSE06": 7.22, "DD-r²SCAN": 8.72, "HISS": 7.91, "r²SCAN": 6.18}, {"member": "(-1/-2)", "note": "Its own record has further notes. In C_Si–S_O(-1), C has left its site. In C_Si–S_O(-2), C has left its site.", "HSE06": 7.27, "DD-r²SCAN": 9.22, "HISS": 8.14, "r²SCAN": 6.33}], "agreement": {"margin": 0.03, "all methods": {"on_each_member's_sign": {"agree": 3, "disagree": 0}, "on_each_pair's_order": {"agree": 3, "disagree": 0}}, "DD-r²SCAN against HSE06": {"on_each_member's_sign": {"agree": 3, "disagree": 0}, "on_each_pair's_order": {"agree": 3, "disagree": 0}, "mean_difference": 1.76, "mean_absolute_difference_as_percent_of_the_mean_size": 31.9, "mean_absolute_difference_in_changes_between_members_as_percent_of_their_mean_size": 8.6}, "HISS against HSE06": {"on_each_member's_sign": {"agree": 3, "disagree": 0}, "on_each_pair's_order": {"agree": 3, "disagree": 0}, "mean_difference": 0.757, "mean_absolute_difference_as_percent_of_the_mean_size": 13.7, "mean_absolute_difference_in_changes_between_members_as_percent_of_their_mean_size": 3.4}, "r²SCAN against HSE06": {"on_each_member's_sign": {"agree": 3, "disagree": 0}, "on_each_pair's_order": {"agree": 3, "disagree": 0}, "mean_difference": -0.923, "mean_absolute_difference_as_percent_of_the_mean_size": 16.7, "mean_absolute_difference_in_changes_between_members_as_percent_of_their_mean_size": 4.8}}}, {"quantity": "the mean of the two charges' relaxation energies, in eV", "methods_and_checks": ["DFT, in supercells of 120 to 224 sites, with the screened hybrid HSE06, r²SCAN with 1/ε∞ of exact exchange (DD-r²SCAN), the middle-range hybrid HISS and plain r²SCAN. Each has its own band edges and its own curves, along the line between the two charges' minima. A small v is a vacancy. These missed their lab check: 20 in HSE06, mostly in GaN, were too large by 0.17 eV on average (53% of their mean), as an offset and not a factor, though changes within a host were good to 28%."], "members": [{"member": "(+1/0)", "note": "Its own record has further notes.", "HSE06": 1.66, "DD-r²SCAN": 1.78, "HISS": 1.78, "r²SCAN": 1.53}, {"member": "(0/-1)", "note": "Its own record has further notes. In C_Si–S_O(-1), C has left its site. HSE06's and r²SCAN's rest on an extended curve.", "HSE06": 2.56, "DD-r²SCAN": 2.85, "HISS": 2.8, "r²SCAN": 2.38}, {"member": "(-1/-2)", "note": "Its own record has further notes. In C_Si–S_O(-1), C has left its site. In C_Si–S_O(-2), C has left its site.", "HSE06": 1.87, "DD-r²SCAN": 2.08, "HISS": 2.03, "r²SCAN": 1.72}], "agreement": {"margin": 0.03, "all methods": {"on_each_member's_sign": {"agree": 3, "disagree": 0}, "on_each_pair's_order": {"agree": 3, "disagree": 0}}, "DD-r²SCAN against HSE06": {"on_each_member's_sign": {"agree": 3, "disagree": 0}, "on_each_pair's_order": {"agree": 3, "disagree": 0}, "mean_difference": 0.207, "mean_absolute_difference_as_percent_of_the_mean_size": 10.2, "mean_absolute_difference_in_changes_between_members_as_percent_of_their_mean_size": 18.9}, "HISS against HSE06": {"on_each_member's_sign": {"agree": 3, "disagree": 0}, "on_each_pair's_order": {"agree": 3, "disagree": 0}, "mean_difference": 0.173, "mean_absolute_difference_as_percent_of_the_mean_size": 8.5, "mean_absolute_difference_in_changes_between_members_as_percent_of_their_mean_size": 13.3}, "r²SCAN against HSE06": {"on_each_member's_sign": {"agree": 3, "disagree": 0}, "on_each_pair's_order": {"agree": 3, "disagree": 0}, "mean_difference": -0.153, "mean_absolute_difference_as_percent_of_the_mean_size": 7.6, "mean_absolute_difference_in_changes_between_members_as_percent_of_their_mean_size": 5.6}}}, {"quantity": "the classical barrier to capturing an electron, in eV, where the level is in the gap and the curves give one under 2.5", "methods_and_checks": ["DFT, in supercells of 120 to 224 sites, with the screened hybrid HSE06, r²SCAN with 1/ε∞ of exact exchange (DD-r²SCAN), the middle-range hybrid HISS and plain r²SCAN. Each has its own band edges and its own curves, along the line between the two charges' minima. A small v is a vacancy. These missed their lab check: half of 16 in HSE06 were 0.12 to 2.3 eV where the measured activation energy is under 0.09, so a high one doesn't show that the real capture is slow."], "members": [{"member": "(+1/0)", "note": "Its own record has further notes. HSE06's is not found, as the level stops moving."}, {"member": "(0/-1)", "note": "Its own record has further notes. In C_Si–S_O(-1), C has left its site. r²SCAN's rests on an extended curve.", "DD-r²SCAN": 0.0}, {"member": "(-1/-2)", "note": "Its own record has further notes. In C_Si–S_O(-1), C has left its site. In C_Si–S_O(-2), C has left its site.", "DD-r²SCAN": 0.07}]}]}